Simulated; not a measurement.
{"formula": "CoRuTe4", "space_group": "P2_1/c", "property": "magnetic moments under pressure", "method": {"name": "r²SCAN, from cells of slightly less and more volume with the shape and atoms relaxed, at 0 K", "program": "dft", "known_error": "In our tests of r²SCAN on three strongly magnetic metals, the net moment's fall with pressure was within 12% of the measured one in two of them, but three times too small in YFe₂, and in 29 crystals whose d ln m/d ln V was 1 or more, another meta-GGA found no magnetic order in half, and typically differed by a factor of two in the rest."}, "notes": ["The values leave out spin–orbit coupling.", "The remaining notes are on the crystal's structure and ground state.", "r²SCAN can give a metal moments that are too large, or that the real one lacks, and can choose the wrong order."], "values": {"log_moment_slope_with_log_volume": 2.67, "hydrostatic_bulk_modulus_GPa": 84.6}, "structure": {"cell": {"a": 6.398, "b": 6.441, "c": 6.429, "beta": 90.25}, "sites": [["Co", "2a", 0, 0, 0], ["Ru", "2d", 0.5, 0, 0.5], ["Te", "4e", 0.1269, 0.1291, 0.627], ["Te", "4e", 0.3714, 0.627, 0.627]], "relaxed_in": "r²SCAN", "starting_structure": "a calculated one, made by putting other elements into a structure from the Materials Project or the Crystallography Open Database and relaxing it with the learned potential PET-OMat"}, "ground_state": {"method": "r²SCAN", "program": "dft", "energy_above_hull_meV_per_atom": 37, "magnetic_order": "ferromagnetic"}, "notes_on_the_results": {"notes": ["With 2% less and more volume (steps of 0.02 in ln V), and the shape and atoms relaxed, in the same magnetic order, the pressure changes by +1.79 and −1.59 GPa, which is a bulk modulus of 84.6 GPa. Each 1% of volume changes a by 0.34%, b by 0.33% and c by 0.33%, and the angles too.", "The integral of the spin density's size, which is 0.27 μB per atom, changes by −5.20% when squeezed and by +5.49% when stretched, so d ln m/d ln V is 2.67. The net moment changes by −0.005 and +0.007 μB per formula unit."]}, "run_times": {"this_property": ["r²SCAN relaxation in a fixed cell, 7 runs (12 atoms, 320 k-points, spin-polarised): from 51 s (3 steps) to 3.5 min (4 steps) on 16 vCPUs, summing to 13 min."]}}